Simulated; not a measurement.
{"formula": "TiCoPd", "space_group": "C2/m", "property": "Bader charges", "method": {"name": "r²SCAN, with Bader's analysis of the density", "program": "our DFT code", "known_error": "In our tests on over 100 crystals, our DFT code's and VASP's mean charges of an element differed by 0.01 e in the median, and by about 0.3 e at most, in perchlorates, where our DFT code's match a calculation with all the electrons."}, "notes": ["A Bader charge is not an oxidation state: in a salt it's usually smaller, and in an alloy it also counts how the atoms share the space.", "Our own script averages the atoms' charges, and gives any maximum of the density on a bond between two like atoms of a non-metal or metalloid to those atoms.", "Electrons between the atoms, as in an electride, count as an atom's unless the density has a maximum there.", "The remaining notes are on the crystal's structure and ground state.", "r²SCAN puts the magnetic metals Cr, Fe and Co too low in energy beside many of their compounds, so one that has been made can seem unstable, most of all where that element is among its competing phases.", "r²SCAN can give a metal moments that are too large, or that the real one lacks, and can choose the wrong order."], "structure": {"cell": {"a": 9.137, "b": 3.004, "c": 6.483, "beta": 110.48}, "sites": [["Ti", "4i", 0.0172, 0, 0.2419], ["Co", "4i", 0.3397, 0, 0.9539], ["Pd", "4i", 0.3329, 0, 0.389]], "relaxed_in": "r²SCAN", "starting_structure": "a calculated one from the Alexandria database"}, "values": {"mean_charges_e": {"Ti": 1.42, "Co": -0.53, "Pd": -0.89}, "mean_basin_volumes_Å3": {"Ti": 9.7, "Co": 13.8, "Pd": 18.2}}, "ground_state": {"method": "r²SCAN", "program": "our DFT code", "energy_above_hull_meV_per_atom": 51, "magnetic_order": "antiferromagnetic"}, "run_times": {"this_property": ["Our DFT code, r²SCAN single point with Bader charges (12 atoms, 576 k-points, spin-polarised): 42 s on 16 vCPUs (AMD EPYC)."]}}